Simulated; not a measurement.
{"formula": "BeBr2", "space_group": "Ibam", "property": "large polarons", "method": {"name": "r²SCAN+rVV10, by Fröhlich's model and Feynman's solution of it, from the band masses, the Born charges and the vibrations at Γ, with the response to a field in r²SCAN", "program": "dft", "known_error": "In our tests on six simple semiconductors and halides, the electrons' coupling lay within 20% of the value that follows from measurements in five (listed by Devreese, arXiv:cond-mat/0004497) and was half of it in CuCl (whose measured phonon we took from memory), and holes, edges of d or f bands and compounds of Pb, Bi or Po weren't tested."}, "notes": ["Spin–orbit coupling is left out. Where an edge is made of the levels of Br, other than s levels, it can change that carrier's mass severalfold, and the other values change with the mass.", "Masses are in electron masses, at the polar phonons' energy from each band edge, and α is the Fröhlich coupling. The model leaves out short-range forces, which can trap a carrier whatever its α.", "Here k is in the reciprocal vectors of the cell that is given.", "The remaining notes are on the crystal's structure and ground state.", "The gap of a halide in r²SCAN+rVV10 is typically 25 to 35% too narrow, by our tests."], "caution": "The crystal's structure or ground state is in some doubt; see the notes after the results.", "values": {"electron_frohlich_coupling": 0.843, "electron_polaron_binding_meV": 56, "electron_polaron_mass_m_e": 0.64, "hole_frohlich_coupling": 2.07, "hole_polaron_binding_meV": 142, "hole_polaron_mass_m_e": 5.5, "mean_longitudinal_polar_phonon_meV": 66}, "structure": {"cell": {"a": 5.492, "b": 10.362, "c": 5.52}, "sites": [["Be", "4a", 0, 0, 0.25], ["Br", "8j", 0.2185, 0.1162, 0]], "relaxed_in": "r²SCAN+rVV10", "starting_structure": "a measured one from the Crystallography Open Database"}, "ground_state": {"method": "r²SCAN+rVV10", "program": "dft", "energy_above_hull_meV_per_atom": 0, "magnetic_order": "none"}, "notes_on_the_results": {"notes": ["ε∞ is 3.00 and ε₀ is 4.03, and 1/ε∞ − 1/ε₀, as a mean over directions, is 0.0804. The longitudinal polar modes that screen most lie between 58 and 69 meV.", "Electrons, at Γ: the conductivity mass is 0.55, and α uses ⟨√m⟩² = 0.54. Summed over the polar modes, α is 0.84, and with a mean phonon of 66 meV the length √(ħ/2mω) is 10.3 Å. The polaron is bound by 56.4 meV, and its mass is 0.64.", "Holes, at a point near k = (0.53, 0, 0): the conductivity mass is 3.2, and α uses ⟨√m⟩² = 3.6. Summed over the polar modes, α is 2.07, and with a mean phonon of 66 meV the length √(ħ/2mω) is 4.0 Å. The polaron is bound by 142 meV, and its mass is 5.5. With the band's anisotropy, the coupling adds to the polaron's mass, to first order, as α = 2.74 would in a round band. By direction and band, the masses run from about 1.6 to 15 or more, so one mass stands for them only roughly. So heavy a carrier, with so short a length, may really be a small polaron, which this model doesn't describe. The band is no ellipsoid, and by a rough estimate its warping could change the polaron's mass by a tenth to a fifth. Another valley at a point near k = (0, 0, 0.48), 0.15 eV further from the gap, is left out.", "Each band within 0.12 eV of an edge is calculated out to 0.4 Å⁻¹ from it, and interpolated smoothly between the calculated directions. The conductivity mass is from the carriers' mean squared speed in those bands, by Boltzmann's weights. Their kT is set to two fifths of the phonons' energy, so that a parabolic band's current would be carried at that energy.", "For the coupling and the range of masses, a band is taken as a parabola in each direction, which understates α and the polaron's mass where it flattens further out. Where it doesn't reach the phonons' energy, the parabola is fitted where it comes nearest to that, and is rough. In the coupling, a split-off band counts by its Boltzmann factor at 300 K, or is left out if it's over 0.04 eV away and flat in some direction. A polaron's mass is the conductivity mass times the factor that Feynman's whole solution gives for the ellipsoid that best fits its band.", "The remaining notes are on the crystal's structure and ground state.", "Learned potentials relaxed some other structures of this formula and put them higher, and DFT didn't calculate them, so one may still be lower."]}, "run_times": {"this_property": ["r²SCAN+rVV10 finite-difference Γ-point phonons with their ground state (6 atoms, 72 k-points): 18 s on 16 vCPUs (AMD EPYC).", "r²SCAN DFPT permittivity and Born charges with their ground state (6 atoms, 72 k-points, further k-points of its own for the field's response): 9 s on 4 vCPUs (AMD EPYC).", "r²SCAN+rVV10 single point with band energies, 7 runs (6 atoms, 72 k-points): from 5 s (bands at 10 k-points) to 9 s (bands at 49 k-points) on 4 vCPUs, summing to 45 s.", "r²SCAN+rVV10 single point with band energies (6 atoms, 72 k-points, bands at 169 k-points): 31 s on 4 vCPUs (Intel Xeon).", "Together these used 10 vCPU-minutes."]}}